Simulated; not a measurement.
{"formula": "Ba2SrHf2O7", "space_group": "I4/mmm", "property": "large polarons", "method": {"name": "r²SCAN, by Fröhlich's model and Feynman's solution of it, from the band masses, the Born charges and the vibrations at Γ", "program": "dft", "known_error": "In our tests on six simple semiconductors and halides, the electrons' coupling lay within 20% of the value that follows from measurements in five (listed by Devreese, arXiv:cond-mat/0004497) and was half of it in CuCl (whose measured phonon we took from memory), and holes, edges of d or f bands and compounds of Pb, Bi or Po weren't tested."}, "notes": ["Spin–orbit coupling is left out. Where an edge is made of the levels of Hf, other than s levels, it can change that carrier's mass severalfold, and the other values change with the mass.", "Masses are in electron masses, at the polar phonons' energy from each band edge, and α is the Fröhlich coupling. The model leaves out short-range forces, which can trap a carrier whatever its α.", "Here k is in the reciprocal vectors of the cell that is given.", "The remaining notes are on the crystal's structure and ground state.", "The gap in r²SCAN is typically 20 to 30% too narrow, by our tests."], "values": {"electron_frohlich_coupling": 3.7, "electron_polaron_binding_meV": 208, "electron_polaron_mass_m_e": 2.9, "hole_frohlich_coupling": null, "hole_polaron_binding_meV": null, "hole_polaron_mass_m_e": null, "mean_longitudinal_polar_phonon_meV": 53}, "structure": {"cell": {"a": 4.145, "c": 21.689}, "sites": [["Ba", "4e", 0, 0, 0.1856], ["Sr", "2a", 0, 0, 0], ["Hf", "4e", 0, 0, 0.4048], ["O", "2b", 0, 0, 0.5], ["O", "4e", 0, 0, 0.3082], ["O", "8g", 0, 0.5, 0.093]], "relaxed_in": "r²SCAN", "starting_structure": "a calculated one from the Alexandria database"}, "ground_state": {"method": "r²SCAN", "program": "dft", "energy_above_hull_meV_per_atom": 36, "magnetic_order": "none"}, "notes_on_the_results": {"notes": ["ε∞ is 4.07 and ε₀ is 76.5, and 1/ε∞ − 1/ε₀, as a mean over directions, is 0.231. The longitudinal polar modes that screen most lie between 17 and 86 meV. One mean stands for them only roughly.", "Electrons, at the zone-boundary point k = (0, 0, 1): the conductivity mass is 1.2, and α uses ⟨√m⟩² = 0.92. Summed over the polar modes, α is 3.70, and with a mean phonon of 53 meV the length √(ħ/2mω) is 8.8 Å. The polaron is bound by 208 meV, and its mass is 2.9. Another valley at a point near k = (0.07, 0.07, 0), 0.06 eV further from the gap, is left out.", "Holes, at the zone-boundary point k = (0.5, 0.5, 0): the conductivity mass is 2.7, and α uses ⟨√m⟩² = 2.1. Summed over the polar modes, α is 5.71, and with a mean phonon of 53 meV the length √(ħ/2mω) is 5.8 Å. The polaron is bound by 336 meV, and its mass is 20. With the band's anisotropy, the coupling adds to the polaron's mass, to first order, as α = 6.60 would in a round band. By direction and band, the masses run from about 1.2 to 5.7 or more, so one mass stands for them only roughly. The polaron's binding and mass are unsure, since so strongly coupled a carrier may well trap itself and hop, which a large polaron's model doesn't describe. None of these numbers for the holes counts as a value, since in r²SCAN another valley at the zone-boundary point k = (0.5, 0, 0.5), or a flat stretch of the band, lies within 0.05 eV of their edge, and the model leaves that out.", "Each band within 0.12 eV of an edge is calculated out to 0.4 Å⁻¹ from it, and interpolated smoothly between the calculated directions. The conductivity mass is from the carriers' mean squared speed in those bands, by Boltzmann's weights. Their kT is set to two fifths of the phonons' energy, so that a parabolic band's current would be carried at that energy.", "For the coupling and the range of masses, a band is taken as a parabola in each direction, which understates α and the polaron's mass where it flattens further out. Where it doesn't reach the phonons' energy, the parabola is fitted where it comes nearest to that, and is rough. In the coupling, a split-off band counts by its Boltzmann factor at 300 K, or is left out if it's over 0.04 eV away and flat in some direction. A polaron's mass is the conductivity mass times the factor that Feynman's whole solution gives for the ellipsoid that best fits its band."]}, "run_times": {"this_property": ["r²SCAN DFPT Γ-point phonons, permittivity and Born charges with their ground state (12 atoms, 64 k-points, further k-points of its own for the field's response): 40 s on 16 vCPUs (Intel Xeon).", "r²SCAN single point with band energies, 7 runs (12 atoms, 64 k-points): from 9 s (bands at 8 k-points) to 19 s (bands at 52 k-points) on 4 vCPUs (Intel Xeon), summing to 93 s.", "Together these used 17 vCPU-minutes."]}}